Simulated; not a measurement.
{"formula": "ZnAl2S4", "space_group": "Fd-3m", "property": "surface energy and band edges", "of": {"face": "(1 1 0)", "terminations": ["S, with Al at 0.13 Å beneath it as cut", "ZnAlS2, with S at 1.64 Å beneath it as cut"]}, "method": {"name": "r²SCAN on a slab", "program": "dft"}, "notes": ["The cut breaks 11.3 Al–S (2.41 Å) and 2.8 Zn–S (2.33 Å) bonds per nm², for the two new faces together.", "The slab's two sides differ, so its energy and stress are their means, and any pair of numbers is in the order of the terminations.", "The slab is bare and stoichiometric. A learned potential (PET-OMat) chose its cut.", "The remaining notes are on the crystal's structure and ground state.", "The gap in r²SCAN is typically 20 to 30% too narrow, by our tests."], "caution": "Some of these results are doubtful; see the notes after them.", "values": {"mean_surface_energy_J_per_m2": null, "ionisation_energy_eV": null, "electron_affinity_eV": null}, "structure": {"origin_choice": 2, "cell": {"a": 10.017}, "sites": [["Zn", "8a", 0.125, 0.125, 0.125], ["Al", "16d", 0.5, 0.5, 0.5], ["S", "32e", 0.2593, 0.2593, 0.2593]], "relaxed_in": "r²SCAN", "starting_structure": "a measured one from the Crystallography Open Database", "slab": {"atoms": 70, "thickness_A": 17.7, "surface_cell": {"a": 7.08, "b": 10.02, "gamma": 90.0}}}, "ground_state": {"method": "r²SCAN", "program": "dft", "energy_above_hull_meV_per_atom": 0, "magnetic_order": "none"}, "notes_on_the_results": {"notes": ["As cut, the slab has an electric field inside, from a polar cut or from charge that passes between its sides, and it wasn't relaxed. Another termination of this face needn't have one. Such a field tilts a slab's levels, and makes its energy depend on its thickness. So its figures are unreliable, and none is given as a value."], "on_the_method": {"known_error": "None applies, since it gives no value."}}, "run_times": {"this_property": ["The learned potential PET-OMat, first guess at the structure, which DFT may not use (14 atoms): 8 s on 4 vCPUs (AMD EPYC).", "The learned potential PET-OMat, screening and relaxations of candidate slabs, 4 runs (at most 128 atoms): from 78 s (1 face) to 5.7 min (8 faces) on 16 vCPUs, summing to 12 min.", "r²SCAN single point, 14 runs: from 18 s (84 atoms, 2 k-points, cell with vacuum) to 3.2 min (84 atoms, 40 k-points, cell with vacuum) on 16 vCPUs (AMD EPYC), summing to 16 min.", "r²SCAN single point, 8 runs: from 6 s (14 atoms, 48 k-points) to 2.0 min (14 atoms, 880 k-points) on 4 vCPUs, summing to 6.0 min.", "r²SCAN single point (84 atoms, 6 k-points, cell with vacuum): 4 s on one H100 GPU.", "r²SCAN relaxation in a fixed cell (84 atoms, 6 k-points, cell with vacuum, 6 steps): 5 s on one H100 GPU.", "r²SCAN relaxation in a fixed cell, 5 runs (cell with vacuum): from 31 s (56 atoms, 6 k-points, 5 steps) to 2.5 min (168 atoms, 4 k-points, 6 steps) on 16 vCPUs (AMD EPYC), summing to 7.3 min.", "r²SCAN single point with band energies, 3 runs (bands at 14 k-points, cell with vacuum): from 90 s (84 atoms, 6 k-points) to 3.9 min (168 atoms, 4 k-points) on 16 vCPUs (AMD EPYC), summing to 7.8 min.", "r²SCAN single point with band energies, 2 runs (14 atoms, bands at 1 k-point): 8 s (3×3×3 k-mesh) and 9 s (4×4×4 k-mesh) on 4 vCPUs (AMD EPYC).", "HSE06 single point with band energies (14 atoms, 4×4×4 k-mesh, bands at 1 k-point): 24 s on 16 vCPUs (Intel Xeon).", "HSE06 single point, 3 runs (cell with vacuum): from 5.8 min (56 atoms, 2 k-points) to 9.6 min (84 atoms, 2 k-points) on 16 vCPUs (AMD EPYC), summing to 21 min.", "Together these used 18 vCPU-hours and 9 s of an H100.", "These runs were for 5 cuts of its faces together."]}}